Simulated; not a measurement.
{"series": "Decomposition of M(dmap)2 in the gas", "what_changes": "the metal M", "about": "These values are gathered from the members' own records, and the series may have further members that aren't given here. A pair of members is compared in the methods that have both. The methods disagree on it if two put it in opposite orders, each by more than any stated margin, and it's otherwise too close to tell if one is within that margin. Signs are counted likewise. A percentage is null where the mean size is within the margin. Agreement between methods doesn't show that they're right.", "quantities": [{"quantity": "log10 of the forward rate per second of the first step of decomposition, or of a ceiling on it, at 300 °C", "methods_and_checks": ["Single points in Gaussian bases in the DFT code, on PBE0-D3(BJ) structures, for the single steps that a search with the learned potential OrbMol-v2 found likeliest. Saddles have transition-state theory's rates, and bonds that break without one a ceiling, from rejoining at every collision. The rates are for 10 Pa of the vapour in 100 Pa of N2, and are forward ones alone, so less is lost where the products rejoin. Surfaces, chains and routes of several steps aren't counted, and can be far faster. Against 5 measured rates of silanes' and aluminium alkyls' eliminations at high pressure, the rates were off by a mean factor of 18.1 in ωB97M-V, 19.8 in PBE0-D3(BJ) and 86.0 in r²SCAN-D4. As free-energy barriers, in ωB97M-V, 8 differences between them of over 0.2 eV (0.68 on average) were 29% off, and 100% had the right sign. So ωB97M-V missed our pass mark (tenfold, with differences under 50% off and 85% right in sign). No transition metal's rate was checked, nor the slowing at low pressure."], "members": [{"member": "Ni(dmap)2", "note": "In ωB97M-V at 300 °C the fastest is Ni(dmap)2 → NiH(dmap) + CH3N(CH3)CH2C(CH3)O, which has the rate of its saddle. It's for single molecules, with no oligomer counted. Its own record has doubts.", "ωB97M-V": -1.4, "PBE0-D3(BJ)": -0.3, "r²SCAN-D4": 0.2, "ωB97M(2)": -3.2, "CCSD(T)": -1.6}, {"member": "Cu(dmap)2", "note": "In ωB97M-V at 300 °C the fastest is Cu(dmap)2 → CuH(dmap) + CH3N(CH3)CH2C(CH3)O, which has the rate of its saddle. It's for single molecules, with no oligomer counted. Its own record has doubts.", "ωB97M-V": -0.4, "PBE0-D3(BJ)": 0.4, "r²SCAN-D4": 1.3, "ωB97M(2)": -0.2}], "agreement": {"margin": 0.5, "all methods": {"on_each_member's_sign": {"agree": 0, "disagree": 0, "too_close_to_tell": 2}, "on_each_pair's_order": {"agree": 1, "disagree": 0}}, "PBE0-D3(BJ) against ωB97M-V": {"on_each_member's_sign": {"agree": 0, "disagree": 0, "too_close_to_tell": 2}, "on_each_pair's_order": {"agree": 1, "disagree": 0}, "mean_difference": 0.95, "mean_absolute_difference_as_percent_of_the_mean_size": 105.6, "mean_absolute_difference_in_changes_between_members_as_percent_of_their_mean_size": 30.0}, "r²SCAN-D4 against ωB97M-V": {"on_each_member's_sign": {"agree": 0, "disagree": 0, "too_close_to_tell": 2}, "on_each_pair's_order": {"agree": 1, "disagree": 0}, "mean_difference": 1.65, "mean_absolute_difference_as_percent_of_the_mean_size": 183.3, "mean_absolute_difference_in_changes_between_members_as_percent_of_their_mean_size": 10.0}, "ωB97M(2) against ωB97M-V": {"on_each_member's_sign": {"agree": 1, "disagree": 0, "too_close_to_tell": 1}, "on_each_pair's_order": {"agree": 1, "disagree": 0}, "mean_difference": -0.8, "mean_absolute_difference_as_percent_of_the_mean_size": 111.1, "mean_absolute_difference_in_changes_between_members_as_percent_of_their_mean_size": 200.0}}}]}